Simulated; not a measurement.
{"series": "The residual resistivity of TiSi2 (C54) with Cr on sites of Ti", "what_changes": "their number", "about": "These values are gathered from the members' own records, and the series may have further members that aren't given here. A pair of members is compared in the methods that have both. The methods disagree on it if two put it in opposite orders, each by more than any stated margin, and it's otherwise too close to tell if one is within that margin. Signs are counted likewise. A percentage is null where the mean size is within the margin. Agreement between methods doesn't show that they're right.", "quantities": [{"quantity": "the residual resistivity, in µΩ·cm", "methods_and_checks": ["The Kubo–Greenwood formula on plane-wave DFT in VASP, with our own extrapolation from an added scattering rate η to none, in three random supercells of about 200 sites, with their atoms at rest after relaxations by a learned potential and then PBEsol. The cells' scatter leaves a value unsure by several per cent or more, in all the methods alike, so close members' order is unsure. We didn't calculate whether a crystal would hold so much disorder. We compared about 680 of our results with about 3 defects for each 100 sites, in PBEsol, with the dilute limit by another method and program, which they needn't match exactly. In hosts with ample carriers, about 530 defects with no spin gave a median of 0.99 times that limit, with four fifths between 0.78 and 1.22 times, and all between 0.3 and 2.5. Another 70 weak scatterers, whose limit is under 5 µΩ·cm, gave 0.8 to 2.3 times, and 34 that were run with spin 0.2 to 1.9. In semimetals and other hosts with few carriers, 46 gave 0.1 to 3.3 times. That leaves out the cases that we call unresolved and ten whose guests lay in another place, and no larger amount was compared. The functionals share these errors, so their spread is no bound on them. This method narrowly passed its lab check on crystals. r²SCAN (or PBEsol, for three with moments) was off by a factor of 1.32 on average, where our limit for passing is 1.35, against the measured residual resistivities of 21 crystals with 2 to 26% of vacancies or solutes. It gave 0.6 to 1.3 times the measured value, but 3.5 times for one nitride whose perfect crystal is unstable. It put in the right order all ten pairs that differ only in amount, and whose measured values differ by over 20%. None had interstitials or exchanged atoms, and none was of NiAl, TiN, Ru, Mo, Rh or Ir."], "members": [{"member": "2.9 for each 100 of all its sites, which is 9% of its Ti sites", "note": "In PBEsol and LDA a higher range of η moves the value by over 20%. These cells have no spin, though r²SCAN gives their host or guest moments in some of our other runs. So r²SCAN's value may not be for its own lowest state.", "r²SCAN": 28.2, "PBEsol": 28.3, "LDA": 28.5}, {"member": "11.9 for each 100 of all its sites, which is 36% of its Ti sites", "note": "Its moments began parallel, and its electrons' spins never flip. Unaligned moments or spin–orbit coupling could raise the value. r²SCAN tends to overestimate metals' moments.", "PBEsol": 151.0, "r²SCAN": 138.0, "LDA": 151.0}], "agreement": {"margin": 2.0, "all methods": {"on_each_member's_sign": {"agree": 2, "disagree": 0}, "on_each_pair's_order": {"agree": 1, "disagree": 0}}, "PBEsol against r²SCAN": {"on_each_member's_sign": {"agree": 2, "disagree": 0}, "on_each_pair's_order": {"agree": 1, "disagree": 0}, "mean_difference": 6.55, "mean_absolute_difference_as_percent_of_the_mean_size": 7.9, "mean_absolute_difference_in_changes_between_members_as_percent_of_their_mean_size": 11.7}, "LDA against r²SCAN": {"on_each_member's_sign": {"agree": 2, "disagree": 0}, "on_each_pair's_order": {"agree": 1, "disagree": 0}, "mean_difference": 6.65, "mean_absolute_difference_as_percent_of_the_mean_size": 8.0, "mean_absolute_difference_in_changes_between_members_as_percent_of_their_mean_size": 11.6}}}]}